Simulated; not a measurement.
{"formula": "V3Cr2Al", "space_group": "P4/mmm", "property": "electric field gradients and quadrupole couplings", "method": {"name": "r²SCAN", "program": "dft", "known_error": "In our tests on 74 crystals, none a known magnet or with a U, 83 quadrupole couplings lay typically 10% from the measured ones, but small ones can be far off, and in four salts with nearly degenerate d orbitals Fe's Mössbauer splittings were mostly 1.6 to 3 times too large."}, "notes": ["The gradients are for atoms at rest. Vzz is the tensor's principal value of largest size. A coupling is the size of eQVzz/h, for the isotope's tabulated quadrupole moment Q (Stone, IAEA, INDC(NDS)-0833, 2021). A site's number counts its element's sites in the structure's order.", "The gradients are those of the magnetic state, whose order, uneven filling of the orbitals or slight distortion can give a site a gradient or an asymmetry that the structure's symmetry forbids. Where it makes a site's atoms differ, the largest is given. An NQR line leaves out the hyperfine field of that order, which would split it.", "The remaining notes are on the crystal's structure and ground state.", "r²SCAN puts the magnetic metals Cr, Fe and Co too low in energy beside many of their compounds, so one that has been made can seem unstable, most of all where that element is among its competing phases.", "r²SCAN can give a metal moments that are too large, or that the real one lacks, and can choose the wrong order."], "caution": "Some of these results are doubtful; see the notes after them.", "values": {"sites": {"V1": {"Vzz_1e21_V_per_m2": -0.4, "asymmetry": 0.0, "isotope": "51V", "quadrupole_coupling_size_MHz": 0.505, "highest_NQR_line_MHz": 0.108}, "V2": {"Vzz_1e21_V_per_m2": 0.67, "asymmetry": 0.0, "isotope": "51V", "quadrupole_coupling_size_MHz": 0.844, "highest_NQR_line_MHz": 0.181}, "Cr": {"Vzz_1e21_V_per_m2": 1.19, "asymmetry": 0.0, "isotope": "53Cr", "quadrupole_coupling_size_MHz": 4.32, "highest_NQR_line_MHz": 2.16}, "Al": {"Vzz_1e21_V_per_m2": -1.21, "asymmetry": 0.0, "Vzz_axis": "along c (towards a neighbouring Cr)", "isotope": "27Al", "quadrupole_coupling_size_MHz": 4.27, "highest_NQR_line_MHz": 1.28}}}, "structure": {"cell": {"a": 3.033, "c": 8.77}, "sites": [["V", "1a", 0, 0, 0], ["V", "2g", 0, 0, 0.3162], ["Cr", "2h", 0.5, 0.5, 0.1678], ["Al", "1d", 0.5, 0.5, 0.5]], "relaxed_in": "r²SCAN", "starting_structure": "a calculated one from the Alexandria database"}, "ground_state": {"method": "r²SCAN", "program": "dft", "energy_above_hull_meV_per_atom": 103, "magnetic_order": "antiferromagnetic"}, "notes_on_the_results": {"notes": ["By Löwdin's projections, Al's p orbital along the axis of Vzz holds 0.97 electrons, and the two across it 0.85 each on average. These counts move charge from anions to cations, so they compare only between sites with like neighbours, and to about 0.03 electron. In our tests an imbalance of under 0.2 electron followed the gradient poorly.", "At V1, V2 and Cr, a coarser mesh of k-points may change the gradient by up to a quarter, or by 0.04 × 10²¹ V/m² where it is small."]}, "run_times": {"this_property": ["r²SCAN single point with electric field gradients, 2 runs (12 atoms, spin-polarised): 25 s (512 k-points) and 31 s (1,156 k-points) on 16 vCPUs (AMD EPYC).", "r²SCAN single point (12 atoms, 576 k-points, spin-polarised): 20 s on 16 vCPUs (AMD EPYC).", "Together these used 20 vCPU-minutes."]}}